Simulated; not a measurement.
{"formula": "BiBr11", "space_group": "P-1", "property": "relaxed structure and formation energy", "method": {"name": "r²SCAN+rVV10", "program": "dft", "known_error": "On layered crystals in our tests, it missed measured formation enthalpies by 0.08 eV per atom and volumes by 1.9% on average. Its competing phases and elements may have used any of our builds. Put on one zero, their energies agreed within 0.13 meV per atom in nine of ten, but about one magnetic run in fifty ended in another state."}, "notes": ["The values with spin–orbit coupling rest on a further run, with no atom moved. All the others leave it out. In our tests on four compounds of Pb, formation energies lay 0.12 eV per atom below measured enthalpies on average without the coupling, and 0.03 below with it.", "The hull is built from a list of measured and predicted phases of these elements, in the same method. Most of those were relaxed by a learned potential and then loosely by DFT, which in a few left the potential's cell as it was.", "Without spin–orbit coupling, which lowers free atoms of Tl, Pb, Bi and Po, the cohesive energy is too high.", "A label such as Br1 counts that element's sites, in the structure's order.", "Our list of phases has no other structure of this formula, so none was compared.", "The gap of a halide in r²SCAN+rVV10 is typically 25 to 35% too narrow, by our tests.", "With spin–orbit coupling a gap in r²SCAN+rVV10 is usually too narrow, so it needn't be nearer the real one than the gap without."], "caution": "Some of these results are doubtful; see the notes after them.", "values": {"formation_energy_eV_per_atom": -0.174, "energy_above_hull_meV_per_atom": 97, "cohesive_energy_eV_per_atom": 1.74, "band_gap_eV": 1.51, "gap_is_direct": false, "least_direct_gap_eV": 1.58, "density_g_per_cm3": 4.2, "volume_Å3_per_atom": 35.85, "magnetic_order": "none", "formation_energy_with_spin_orbit_eV_per_atom": -0.146, "band_gap_with_spin_orbit_eV": 1.4, "least_direct_gap_with_spin_orbit_eV": 1.47, "dimensions_of_bonding": 2, "is_polar": false, "nearest_neighbours_Å": {"Br–Br": 2.5, "Bi–Br": 2.8}, "neighbours": {"Bi": "6 Br (2 at 2.80, 2 at 2.87 and 2 at 2.93 Å)", "Br1 and Br4": "2 Br at 2.54 to 2.56 Å (178 to 180° apart)", "Br2": "1 Bi at 2.80 Å and 1 Br at 2.92 Å (Bi–Br–Br 62°)", "Br3": "1 Br at 2.56 Å and 1 Bi at 2.87 Å (Br–Br–Bi 95°)", "Br5": "2 Br at 2.50 and 2.92 Å and 1 Bi at 2.93 Å", "Br6": "2 Br at 2.54 and 2.56 Å (104° apart)"}, "lowest_mixture_of_other_formulas": [{"formula": "Br2", "share_of_atoms": 0.667}, {"formula": "BiBr3", "space_group": "C2/m", "share_of_atoms": 0.333, "formation_energy_eV_per_atom": -0.814, "structure_is_from": "the Materials Project"}], "energy_above_that_mixture_meV_per_atom": 97}, "structure": {"cell": {"a": 7.37, "b": 8.379, "c": 7.978, "alpha": 61.83, "beta": 86.26, "gamma": 82.16}, "sites": [["Bi", "1a", 0, 0, 0], ["Br", "1f", 0.5, 0, 0.5], ["Br", "2i", 0.0278, 0.2578, 0.1243], ["Br", "2i", 0.0608, 0.7329, 0.3902], ["Br", "2i", 0.3124, 0.5294, 0.321], ["Br", "2i", 0.3633, 0.0911, 0.0269], ["Br", "2i", 0.4328, 0.6762, 0.7364]], "relaxed_in": "r²SCAN+rVV10", "before_relaxation": {"source": "a calculated one from the Alexandria database", "space_group": "P-1", "cell": {"a": 7.391, "b": 8.965, "c": 9.31, "alpha": 62.88, "beta": 87.83, "gamma": 79.97}, "sites": [["Bi", "1a", 0, 0, 0], ["Br", "1f", 0.5, 0, 0.5], ["Br", "2i", 0.0174, 0.2366, 0.1191], ["Br", "2i", 0.047, 0.7336, 0.333], ["Br", "2i", 0.3085, 0.5108, 0.317], ["Br", "2i", 0.3611, 0.0783, 0.0381], ["Br", "2i", 0.4252, 0.7063, 0.6925]]}}, "notes_on_the_results": {"notes": ["DFT reaches this structure both by itself and after a learned potential has taken the relaxation's first steps. No distortion of lower symmetry was looked for, except any that an order of spins or orbitals brings, so the crystal may be unstable against one.", "The crystal's relaxation moved far from the starting structure.", "The strongest bonds, judged by their lengths, form layers, and the shortest contact between those is Br–Br at 3.55 Å.", "The formation energy is relative to rhombohedral Bi and solid Br₂.", "No moments survive from a start with parallel spins.", "The band gap is indirect, from the zone-boundary point k = (0, 0, 0.5) to Γ. The least direct gap lies at the zone-boundary point k = (0, 0, 0.5). Here k is in the reciprocal axes of the conventional cell."]}, "run_times": {"relaxation_and_ground_state": ["The learned potential PET-MAD, first guess at the structure, which DFT may not use (12 atoms): 13 s on 4 vCPUs (AMD EPYC).", "r²SCAN+rVV10 single point, 2 runs (12 atoms, spin-polarised): 7 s (24 k-points) and 14 s (3×3×3 k-mesh) on 16 vCPUs.", "r²SCAN+rVV10 single point (12 atoms, 18 k-points): 17 s on 4 vCPUs (Intel Xeon).", "r²SCAN+rVV10 relaxation, 5 runs (12 atoms): from 7 s (3×3×3 k-mesh, 2 steps) to 23 s (24 k-points, 14 steps) on 16 vCPUs, summing to 70 s.", "r²SCAN+rVV10 single point with band energies, 2 runs (12 atoms, 3×3×3 k-mesh): 7 s (bands at 52 k-points) and 10 s (bands at 116 k-points) on 16 vCPUs (Intel Xeon).", "r²SCAN+rVV10+SOC single point with band energies, 2 runs (12 atoms, 18 k-points): 9 s (bands at 13 k-points) and 11 s (with a search for the band edges over many further k-points) on 16 vCPUs.", "Together these used 36 vCPU-minutes."]}}